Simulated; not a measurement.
{"formula": "Zr4ZnSb", "space_group": "P4/mcc", "property": "optical response and colour of a metal", "method": {"name": "r²SCAN", "program": "dft", "known_error": "In our tests on 21 metals, its reflectance near 633 nm missed the measured one by 4 percentage points in the median, but by 19 to 28 in copper, TiN and AuAl₂, and in an earlier test by 38 in VN."}, "notes": ["The spectrum is that of independent particles, without local fields or spin–orbit coupling. The free electrons' damping isn't calculated, but taken as 0.1 eV. The transitions between bands are smeared by 0.1 eV, and their lifetimes, which would smooth peaks and dips, are left out.", "A reflectance is a flat surface's at normal incidence, and the colour is that of its mirror reflection in daylight. They and ε are means over polarisations. The film is free-standing and has that mean ε, and the sunlight is AM1.5G. The sphere is far smaller than the wavelength, and a value for a range is a mean over photon energy.", "The lowest plasmon is taken as the first energy at which ε₁ rises through zero with an ε₂ under 2, or under 5 if that zero is sharp. The strongest peak of energy loss can lie far higher. Over 8 eV ε₁ often grazes zero, so the plasmon can be many eV wide, and another zero could have counted. Its energy hasn't been tested against measurement."], "structure": {"cell": {"a": 6.724, "c": 5.689}, "sites": [["Zr", "8m", 0.1432, 0.3395, 0], ["Zn", "2a", 0, 0, 0.25], ["Sb", "2c", 0.5, 0.5, 0.25]], "relaxed_in": "r²SCAN", "starting_structure": "a calculated one from the Alexandria database"}, "values": {"unscreened_plasma_energy_of_free_electrons_eV": 3.02, "least_unscreened_plasma_energy_over_polarisations_eV": 2.86, "polarisation_of_plasmon_and_onset": "along c", "lowest_plasmon_eV": 16.24, "interband_onset_eV": null, "reflectance_percent": {"450 nm": 47, "550 nm": 55, "633 nm": 53, "650 nm": 53}, "permittivity_at_633_nm": {"ε1": 1.9, "ε2": 21}, "interband_ε2": {"0.5 eV": 63, "0.75 eV": 51, "1 eV": 36, "1.25 eV": 23, "1.5 eV": 23, "2 eV": 21, "3 eV": 13, "5 eV": 8.6}, "colour_CIELAB": {"L*": 78, "a*": -2, "b*": 7, "C*": 7}, "sunlight_absorbed_by_an_opaque_piece_percent": 43, "daylight_through_a_10_nm_film_percent": 24, "width_of_hyperbolic_range_eV": 0.0, "absorption_of_a_small_sphere_in_water_um2_per_um3": {"400 to 700 nm": 17, "700 to 1350 nm": 5.5}, "mean_interband_ε2_from_800_to_2500_nm": 37}, "ground_state": {"method": "r²SCAN", "program": "dft", "energy_above_hull_meV_per_atom": 102, "magnetic_order": "none"}, "notes_on_the_results": {"notes": ["The free electrons' plasma energy is 3.02 eV (2.9 across c and 3.3 along c). The plasmon is given for light polarised along c, where the crystal conducts best. That polarisation's ε₁ first rises through zero at 2.61 eV, but with an ε₂ of 12 that is too damped to count as a plasmon. The lowest zero that is sharp, or has little loss, is the plasmon at 16.24 eV.", "Up to 8 eV, the mean ε₂ of the transitions between bands has a local peak of 8.8 at 6.7 eV. For light polarised along c, the ε₂ of the transitions between bands is already over 1 at 0.3 eV, the lowest energy that is looked at, so no onset is given. A clear window, in which it stays under 1 just above the plasmon, is looked for only where the plasmon lies under 5 eV.", "At 633 nm, by axis, ε is 4.3 + 22i across c and −2.9 + 17i along c. Depending on the polarisation, it reflects 53% across c and 55% along c, a contrast of 2 points.", "The absorption of a small sphere of it in water has no strong, clear peak between 0.5 and 5 eV, but rises to 54 μm² per μm³ by 5 eV. The sphere's plasmon needs ε₁ near −3.5 and a small ε₂.", "From 1.23 eV to 2.22 eV, ε₁ is negative for one polarisation and positive for another, and that is the widest of several such stretches. But to count as hyperbolic it has to be larger in size than ε₂ in both, and no such range is 0.05 eV wide. Within that stretch it comes nearest at 1.87 eV, where ε is 4.8 + 21i across c and −3.9 + 17i along c."]}, "run_times": {"this_property": ["r²SCAN single point with independent-particle optics (12 atoms, 250 k-points, 189 bands, k·p interpolation between the k-points): 5.5 min on 4 vCPUs (Intel Xeon)."]}}